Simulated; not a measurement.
{"subject": "4H-SiC with Mg on 6.25% of the C sites (3.0×10²¹ cm⁻³)", "series": ["Dopants on 6.25% of the C sites of 4H-SiC (3.0×10²¹ cm⁻³)", "Mg on C in 4H-SiC"], "host": {"name": "4H-SiC", "space_group": "P6_3mc", "conventional_vectors_ang": {"a": [1.539, -2.665, 0.0], "b": [-3.078, 0.0, 0.0], "c": [0.0, 0.0, -10.077]}, "about": "Its lattice was relaxed beforehand in our DFT code, with r²SCAN.", "conduction_edge_at": "M", "valence_edge_at": "Γ"}, "cell": {"about": "One neutral dopant in a periodic cell with the undoped lattice, so the dopants form an ordered array, all of them substitutional, with no pairs, clusters or compensating defects. It doesn't show whether so much can be dissolved, or how much of it would be active in a real sample. In particular, one neutral dopant can't form a negative DX centre by taking another's electron.", "formula": "Si16C15Mg", "nearest_dopants_apart_ang": 6.2, "vectors_ang": [[6.156, 0.0, 0.0], [-3.078, 5.331, 0.0], [0.0, 0.0, 10.077]]}, "structure": {"method": "r²SCAN in VASP 6.6.1 (our patched build), on a k-mesh of 4×4×4, shifted off Γ, with our own optimiser. PBEsol first relaxed 12 starts with no symmetry in a cell of 72 atoms: the dopant on each of the 2 distinct sites, and on the best one or two, with its neighbours moved out or in, with a bond broken in either of two ways, and shaken. r²SCAN then relaxed the lowest few there, each with the symmetry that it nearly had, and the best once more with no symmetry and a bond stretched. The lowest, and up to three others that might be lower at this concentration, were then relaxed in this cell. A form with less symmetry is taken only if it's lower by about 0.03 eV. In r²SCAN, a dopant whose valence differs from the replaced atom's began with a moment, and unless one is given lost it, or was lower without it. A hybrid's own relaxation, which wasn't run, might trap a carrier that this leaves free.", "site": "C 2a, beside 4 Si (quasi-cubic)", "point_group": "m", "keeps_the_site's_symmetry": false, "dopant's_move_ang": 1.21, "atoms'_largest_offset_from_that_point_group_ang": 0.009, "bonds_ang": ["C 2.208", "C 2.241", "C 2.248", "Si 2.285", "Si 2.329", "Si 2.331", "Si 2.659", "Si 2.664", "Si 2.664", "Si 2.689"], "the_replaced_atom's_bonds_ang": ["Si 1.886", "Si 1.886", "Si 1.886", "Si 1.889"], "atoms_near_the_dopant_ang": ["Mg 0.000 0.000 0.000", "C -0.005 -0.481 -2.155", "C 1.533 -1.604 0.310", "C -1.547 -1.601 0.310", "Si -0.005 1.475 -1.745", "Si -1.978 0.017 1.230", "Si 1.978 0.004 1.233", "Si 1.541 -1.466 -1.595", "Si -0.008 -2.472 0.992", "Si -1.552 -1.465 -1.594", "Si -0.007 2.557 0.834"], "other_forms": [{"energy_over_it_eV": 0.12, "site": "C 2b, beside 4 Si (hexagonal)", "point_group": "m", "keeps_the_site's_symmetry": false, "dopant's_move_ang": 0.83, "atoms'_largest_offset_from_that_point_group_ang": 0.002, "bonds_ang": ["Si 2.231", "Si 2.283", "C 2.392", "C 2.393", "Si 2.430", "Si 2.430"]}, {"energy_over_it_eV": 0.86, "site": "C 2a, beside 4 Si (quasi-cubic)", "point_group": "3m", "keeps_the_site's_symmetry": true, "dopant's_move_ang": 0.81, "bonds_ang": ["Si 2.250", "Si 2.373", "Si 2.373", "Si 2.373"]}], "notes": ["The dopant's neighbours lie only 2.20 Å from the next dopant's, so this structure and its levels may be peculiar to this array.", "Another site or form lies close, and the other methods might prefer it."]}, "lattice_strain": {"method": "r²SCAN in VASP 6.6.1 (our patched build): the doped cell's stress, less the undoped cell's and corrected for the plane waves' cutoff and the forces left on its atoms, over the host's stiffness. This is the strain that would free the cell, to first order, averaged over the dopant's orientations. It includes the free carriers' own effect. The bands below are at the undoped lattice, and the gap's further change is the undoped host's under this strain, in r²SCAN.", "known_error": "Against measured lattices, for 17 dopants in Si, Ge, diamond, GaAs, GaSb and two oxides, the median error in the strain over the dopants' density was 0.25 Å³, or 9%, with every sign right, which passed our check. In those oxides, Nb's in SrTiO₃ was 1% too large, and Sn's in In₂O₃ 37% too small. It has no layered host.", "mean_linear_strain_percent": 1.369, "by_axis_percent": {"across c": 0.775, "along c": 2.557}, "linear_strain_over_the_dopants'_density_ang3": 4.53, "gap's_further_change_eV": -0.13}, "bands": {"method": "Each method is a self-consistent run in VASP 6.6.1 (our patched build) on the structure above, with a Gaussian smearing of 0.08 eV and no spin–orbit coupling. Our own script unfolds its orbitals by projecting them on the host's Bloch states. A doped cell's band edge is where most of the weight of the host's edge state has gone, so the dopant's own states may lie in the gap beyond it. Where the dopant splits degenerate states, an edge or valley is the mean of those that fold onto one k-point of the cell. Changes are from the same cell with no dopant, and an edge's own shift is against the mean potential at the cores of the host's atoms beyond the dopant's neighbours. A share on an atom is that of the weight within all the atoms' spheres. Carriers count as free where over half of their orbital (or 35%, if that gives a whole number of them) lies on the host's few states nearest the edge, or nearly all on its nearest dozen, and the edge itself holds some. Two filled orbitals that share one such state evenly count as one. The plane waves reach 430 eV, with the PAW files C_GW, Mg_GW and Si_GW. The array folds host states near the valence edge onto each other, and the dopant's self-consistent potential mixes them. The scattering potential is the root-mean-square matrix element between those that first become nearly level, about 0.60 eV from the edge and 1.18 Å⁻¹ apart, times the cell's volume. Where a second band is nearly level at the same wavevector, the mean includes the element with it too, which may be zero by symmetry. In the Born approximation the rate of scattering between them goes as its square. It isn't a mobility, and says nothing of scattering between other states. It's left out where the dopant mixes them strongly with further levels. Levels are from the doped cell's valence edge, and their ranges are over the k-points that were run. The dopant's own are the states with over a quarter of their weight on it, within the energies that were looked at. For these levels, an edge that isn't well defined is taken as the undoped cell's, aligned by the potential at the cores, or, in a cell with no free carriers or partly filled band, as its lowest empty level, if that is higher.", "known_error": "Which of a dopant's carriers are bound, and its own levels, weren't checked against measurements, and one dopant in a cell can't be a mixture of charge states. Mo on 6.25% of In₂O₃'s In sites has no free electrons here in HSE06, though measured Mo-doped films have 2 to 5×10²⁰ cm⁻³. In our tests on F in ZnO and Al in Si, a cutoff of 620 eV with finer grids moved the meta-GGAs' change of gap, Fermi level and mass by at most 1%. For Al in 54 atoms of Si, a finer k-mesh moved HSE06's by 3%, 1% and under 1%. The array's shape matters. For 147 dopants in two shapes of cell, scaled to one concentration, r²SCAN's change of gap differed by a median of 0.012 eV (28% of it), and for one in ten by over 0.04 eV, or more than its own size.", "HSE06, a screened hybrid": {"k_mesh": "3×3×3, through Γ", "spin": "It was run without spin.", "outcome": "It gives no free carriers.", "undoped_gap_eV": 3.137, "conduction_edge": {"note": "It isn't well defined, since the dopant spreads its weight over levels that lie well apart.", "split_between": [{"shift_eV": -0.797, "weight_percent": 8}, {"shift_eV": -0.157, "weight_percent": 23}, {"shift_eV": -0.071, "weight_percent": 13}, {"shift_eV": 0.221, "weight_percent": 13}, {"shift_eV": 0.291, "weight_percent": 14}, {"shift_eV": 0.531, "weight_percent": 9}]}, "valence_edge": {"shift_eV": -0.229, "weight_kept_percent": 76, "on_the_dopant_percent": 0.1, "split_between": [{"shift_eV": -0.231, "weight_percent": 39}, {"shift_eV": -0.173, "weight_percent": 33}]}, "gap_between_the_cell's_filled_and_empty_bands_at_the_k_points_run_eV": 0.497, "impurity_bands_in_the_gap": [{"range_at_its_few_k_points_eV": [0.79, 1.53], "on_the_dopant_percent": 5, "on_its_neighbours_percent": 51, "can_hold_electrons": 2}, {"range_at_its_few_k_points_eV": [2.39, 2.71], "on_the_dopant_percent": 6, "on_its_neighbours_percent": 43, "can_hold_electrons": 2}], "energies_looked_at_eV": [-1.1, 6.9], "notes": ["Its k-mesh is too coarse to give a wide band's mean level or filling, and may part one such band into several entries."]}, "r²SCAN, a meta-GGA": {"k_mesh": "6×6×6, shifted off Γ", "spin": "It was run without spin.", "outcome": "It gives no free carriers.", "undoped_gap_eV": 2.605, "conduction_edge": {"note": "It isn't well defined, since the dopant spreads its weight over levels that lie well apart.", "split_between": [{"shift_eV": -0.536, "weight_percent": 8}, {"shift_eV": -0.151, "weight_percent": 23}, {"shift_eV": -0.058, "weight_percent": 13}, {"shift_eV": 0.243, "weight_percent": 14}, {"shift_eV": 0.313, "weight_percent": 13}, {"shift_eV": 0.534, "weight_percent": 9}]}, "valence_edge": {"shift_eV": -0.225, "weight_kept_percent": 75, "on_the_dopant_percent": 0.1, "split_between": [{"shift_eV": -0.227, "weight_percent": 39}, {"shift_eV": -0.171, "weight_percent": 32}]}, "gap_between_the_cell's_filled_and_empty_bands_at_the_k_points_run_eV": 0.193, "valence_band_at_the_level_that_one_hole_for_each_dopant_would_reach": {"slope_over_the_undoped_band's": 0.76, "at_each_pair_of_k_points": [0.92, 0.7, 0.85, 0.63], "with_only_the_seven_nearest_put_down_to_the_array": 0.73, "with_the_array's_own_slowing": 0.64, "weight_kept_percent": 61, "on_the_dopant_percent": 0.1, "on_the_replaced_atom_when_undoped_percent": 4.4}, "scattering_potential_for_holes_eV_ang3": 72.0, "impurity_bands_in_the_gap": [{"mean_eV": 1.01, "range_eV": [0.41, 1.44], "filled_percent": 100, "on_the_dopant_percent": 5, "on_its_neighbours_percent": 50, "can_hold_electrons": 2}, {"mean_eV": 2.31, "range_eV": [2.08, 2.49], "filled_percent": 100, "on_the_dopant_percent": 5, "on_its_neighbours_percent": 42, "can_hold_electrons": 2}], "energies_looked_at_eV": [-1.1, 6.3]}, "TASK, a meta-GGA made for band gaps": {"k_mesh": "6×6×6, shifted off Γ", "spin": "It was run without spin.", "outcome": "It gives no free carriers.", "undoped_gap_eV": 2.955, "conduction_edge": {"note": "It isn't well defined, since the dopant spreads its weight over levels that lie well apart.", "split_between": [{"shift_eV": -0.736, "weight_percent": 8}, {"shift_eV": -0.159, "weight_percent": 24}, {"shift_eV": -0.047, "weight_percent": 16}, {"shift_eV": 0.231, "weight_percent": 10}, {"shift_eV": 0.347, "weight_percent": 13}, {"shift_eV": 0.619, "weight_percent": 8}]}, "valence_edge": {"shift_eV": -0.233, "weight_kept_percent": 76, "on_the_dopant_percent": 0.1, "split_between": [{"shift_eV": -0.236, "weight_percent": 39}, {"shift_eV": -0.175, "weight_percent": 33}]}, "gap_between_the_cell's_filled_and_empty_bands_at_the_k_points_run_eV": 0.367, "valence_band_at_the_level_that_one_hole_for_each_dopant_would_reach": {"slope_over_the_undoped_band's": 0.75, "at_each_pair_of_k_points": [0.92, 0.7, 0.85, 0.63], "with_only_the_seven_nearest_put_down_to_the_array": 0.73, "with_the_array's_own_slowing": 0.63, "weight_kept_percent": 61, "on_the_dopant_percent": 0.1, "on_the_replaced_atom_when_undoped_percent": 4.4}, "impurity_bands_in_the_gap": [{"mean_eV": 1.1, "range_eV": [0.53, 1.54], "filled_percent": 100, "on_the_dopant_percent": 5, "on_its_neighbours_percent": 50, "can_hold_electrons": 2}, {"mean_eV": 2.48, "range_eV": [2.25, 2.66], "filled_percent": 100, "on_the_dopant_percent": 5, "on_its_neighbours_percent": 43, "can_hold_electrons": 2}], "energies_looked_at_eV": [-1.1, 6.7]}, "LAK, a meta-GGA made for gaps and bonding": {"k_mesh": "6×6×6, shifted off Γ", "spin": "It was run without spin.", "outcome": "It gives no free carriers.", "undoped_gap_eV": 3.008, "conduction_edge": {"note": "It isn't well defined, since the dopant spreads its weight over levels that lie well apart.", "split_between": [{"shift_eV": -0.799, "weight_percent": 7}, {"shift_eV": -0.173, "weight_percent": 23}, {"shift_eV": -0.083, "weight_percent": 13}, {"shift_eV": 0.12, "weight_percent": 14}, {"shift_eV": 0.285, "weight_percent": 13}, {"shift_eV": 0.503, "weight_percent": 9}]}, "valence_edge": {"shift_eV": -0.22, "weight_kept_percent": 76, "on_the_dopant_percent": 0.1, "split_between": [{"shift_eV": -0.219, "weight_percent": 39}, {"shift_eV": -0.166, "weight_percent": 32}]}, "gap_between_the_cell's_filled_and_empty_bands_at_the_k_points_run_eV": 0.451, "valence_band_at_the_level_that_one_hole_for_each_dopant_would_reach": {"slope_over_the_undoped_band's": 0.81, "at_each_pair_of_k_points": [0.91, 0.7, 0.84], "with_only_the_seven_nearest_put_down_to_the_array": 0.79, "with_the_array's_own_slowing": 0.67, "weight_kept_percent": 63, "on_the_dopant_percent": 0.1, "on_the_replaced_atom_when_undoped_percent": 4.3}, "impurity_bands_in_the_gap": [{"mean_eV": 1.08, "range_eV": [0.5, 1.51], "filled_percent": 100, "on_the_dopant_percent": 5, "on_its_neighbours_percent": 51, "can_hold_electrons": 2}, {"mean_eV": 2.43, "range_eV": [2.25, 2.6], "filled_percent": 100, "on_the_dopant_percent": 5, "on_its_neighbours_percent": 43, "can_hold_electrons": 2}], "energies_looked_at_eV": [-1.1, 6.7]}, "agreement": "The methods agree on the number of free carriers."}, "run_times": ["PBEsol relaxation of a doped cell in VASP, 12 runs (72 atoms): 373 to 1,060 s each on 8 vCPUs (AMD EPYC, Intel Xeon).", "r²SCAN relaxation of a doped cell in VASP, 6 runs (32 to 72 atoms): 1,039 to 3,691 s each on 32 vCPUs (AMD EPYC, Intel Xeon).", "r²SCAN relaxation of a doped cell in VASP, 2 runs (32 atoms): 491 to 1,366 s each on 16 vCPUs (AMD EPYC).", "r²SCAN bands of the doped cell in VASP (32 atoms): 708 s on 16 vCPUs (AMD EPYC).", "r²SCAN stress of the doped cell in VASP (32 atoms): 1,032 s on 16 vCPUs (AMD EPYC).", "r²SCAN stress of the undoped cell in VASP (32 atoms): 356 s on 8 vCPUs (AMD EPYC).", "r²SCAN bands of the undoped cell in VASP (32 atoms): 273 s on 16 vCPUs (AMD EPYC).", "TASK bands of the doped cell in VASP (32 atoms): 646 s on 16 vCPUs (AMD EPYC).", "TASK bands of the undoped cell in VASP (32 atoms): 195 s on 16 vCPUs (AMD EPYC).", "LAK bands of the doped cell in VASP (32 atoms): 633 s on 16 vCPUs (AMD EPYC).", "LAK bands of the undoped cell in VASP (32 atoms): 272 s on 16 vCPUs (AMD EPYC).", "HSE06 bands of the doped cell in VASP (32 atoms): 1,266 s on 32 vCPUs (AMD EPYC).", "HSE06 bands of the undoped cell in VASP (32 atoms): 887 s on 32 vCPUs (AMD EPYC)."]}